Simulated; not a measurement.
{"formula": "Pb2Mn2O5", "space_group": "Pnma", "property": "band gap and magnetic moments under pressure", "method": {"name": "r²SCAN+U (U = 1.7 eV on Mn), from cells of slightly less and more volume with the shape and atoms relaxed, at 0 K", "program": "dft", "known_error": "In our tests of r²SCAN on nine mostly stiff crystals without moments, the gap's dE/d ln V was on average 1.0 eV from the measured one and its dE/dP 7 meV per GPa, though a soft crystal's error per GPa can be many times that, and those tests say nothing of a magnet's slopes."}, "notes": ["The slopes leave out spin–orbit coupling, which can change them.", "The remaining notes are on the crystal's structure and ground state.", "In our tests on oxides, the gap in r²SCAN with a U missed measured ones by 0.5 eV on average, and was about as often too wide as too narrow.", "r²SCAN+U can choose the wrong magnetic order, or give one to a crystal that really has none."], "caution": "Some of these results are doubtful; see the notes after them.", "values": {"gap_slope_with_pressure_meV_per_GPa": null, "gap_slope_with_log_volume_eV": null, "least_direct_gap_slope_with_log_volume_eV": -0.95, "log_moment_slope_with_log_volume": 0.13, "hydrostatic_bulk_modulus_GPa": 87.0}, "structure": {"cell": {"a": 5.835, "b": 3.79, "c": 21.796}, "sites": [["Pb", "4c", 0.0755, 0.25, 0.0707], ["Pb", "4c", 0.1447, 0.25, 0.3111], ["Mn", "4c", 0.4305, 0.25, 0.9501], ["Mn", "4c", 0.3966, 0.25, 0.6856], ["O", "4c", 0.0603, 0.25, 0.1762], ["O", "4c", 0.1024, 0.25, 0.4715], ["O", "4c", 0.1941, 0.25, 0.8934], ["O", "4c", 0.2011, 0.25, 0.6124], ["O", "4c", 0.1555, 0.25, 0.7574]], "relaxed_in": "r²SCAN+U (U = 1.7 eV on Mn)", "starting_structure": "a calculated one from the Materials Project"}, "ground_state": {"method": "r²SCAN+U", "program": "dft", "energy_above_hull_meV_per_atom": 50, "band_gap_eV": 0.49, "band_gap_with_spin_orbit_eV": 0.49, "magnetic_order": "antiferromagnetic"}, "notes_on_the_results": {"notes": ["With 2% less and more volume (steps of 0.02 in ln V), and the shape and atoms relaxed, in the same magnetic order, the pressure changes by +1.84 and −1.64 GPa, which is a bulk modulus of 87.0 GPa. Each 1% of volume changes a by 0.52%, b by 0.05% and c by 0.42%.", "The r²SCAN+U gap changes by −88 meV when squeezed and by +55 meV when stretched. Those make no single slope. The squeezed side alone gives a dE/d ln V of 4.41 eV and the stretched side 2.77, and neither counts as a result.", "The least direct gap changes by +16 meV when squeezed and by −22 meV when stretched, so its dE/d ln V is −0.95 eV and its dE/dP is 10.9 meV per GPa.", "The integral of the spin density's size, which is 0.93 μB per atom, changes by −0.25% when squeezed and by +0.27% when stretched, so d ln m/d ln V is 0.13.", "Its elastic constants didn't settle whether the structure is mechanically stable, and these results are for it with its symmetry kept.", "A slope of under 1 eV in the volume is within the method's error, so even its sign is unsure.", "The remaining notes are on the crystal's structure and ground state.", "The crystal's relaxation moved far from the starting structure.", "The ground state's band edges weren't searched for again with spin–orbit coupling, so its gap with that may be too wide."]}, "run_times": {"this_property": ["r²SCAN+U relaxation in a fixed cell, 6 runs (36 atoms, 80 k-points, spin-polarised): from 2.1 min (7 steps) to 6.2 min (8 steps) on 16 vCPUs, summing to 26 min.", "r²SCAN+U single point with band energies, 3 runs (36 atoms, 80 k-points, spin-polarised): from 36 s (bands at 38 k-points) to 1.9 min (bands at 40 k-points) on 16 vCPUs, summing to 3.6 min.", "Together these used 8.0 vCPU-hours."]}}